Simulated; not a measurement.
{"formula": "Tl3CaPu2Te6", "space_group": "C2/m", "property": "relaxed structure and formation energy", "method": {"name": "r²SCAN+rVV10", "program": "dft", "known_error": "On compounds of Pa to Cm in our tests, with or without rVV10, it missed over 50 measured formation enthalpies by 0.07 to 0.08 eV per atom and 147 volumes by 2.2% on average."}, "notes": ["A learned potential took the relaxation's first steps, and DFT finished it. No distortion of lower symmetry was looked for, except any that an order of spins or orbitals brings, so the crystal may be unstable against one.", "The values with spin–orbit coupling rest on a further run, with no atom moved and the spins started along c. All the others leave it out. With Pa to Cm we haven't tested the coupling's effect on the formation energy against measurement, and it can differ much between functionals and between programs.", "The hull is built from a list of measured and predicted phases of these elements, in the same method. Most of those were relaxed by a learned potential and then loosely by DFT, which in a few left the potential's cell as it was.", "In our tests the cohesive energies of Th to Cm missed by up to 1 eV per atom.", "Without spin–orbit coupling, which lowers free atoms of Tl, Pb, Bi and Po, the cohesive energy is too high.", "The density takes Pu's mass number as 244.", "A label such as Tl1 counts that element's sites, in the structure's order.", "The formation energy is relative to hcp Tl, fcc Ca, distorted δ-Pu (not its usual form, antiferromagnetic in r²SCAN+rVV10, unlike the real metal) and trigonal Te.", "Our list of phases has no other structure of this formula, so none was compared.", "A partly filled 5f shell has several states in r²SCAN, and a calculation can end in one that is up to 0.1 eV per atom above the lowest, with another gap and another ranking of the magnetic orders. In our tests, r²SCAN's volumes for metals with moments on plutonium ran from 6% too small to 10% too large.", "The moments on plutonium are the spins alone, without the orbital moment, which opposes the spin and is usually as large or larger. The real moments on plutonium, and their order, may be quite different, and in many such metals they vanish. With five 5f electrons plutonium's real moment is about 1 μB at most, and with six it is zero, so a larger spin here doesn't mean a larger real moment.", "Plutonium has no stable isotope, so this crystal is radioactive.", "r²SCAN+rVV10 can give a metal moments that are too large, or that the real one lacks, and can choose the wrong order."], "caution": "Some of these results are doubtful; see the notes after them.", "structure": {"cell": {"a": 7.8, "b": 13.427, "c": 8.412, "beta": 107.87}, "sites": [["Tl", "2a", 0, 0, 0], ["Tl", "4g", 0, 0.3359, 0], ["Ca", "2d", 0, 0.5, 0.5], ["Pu", "4h", 0, 0.1674, 0.5], ["Te", "4i", 0.2297, 0, 0.7157], ["Te", "8j", 0.2449, 0.3292, 0.7206]], "relaxed_in": "r²SCAN+rVV10", "before_relaxation": {"source": "a calculated one from the Alexandria database", "space_group": "C2/m", "cell": {"a": 7.815, "b": 13.518, "c": 8.513, "beta": 107.74}, "sites": [["Tl", "2a", 0, 0, 0], ["Tl", "4g", 0, 0.3363, 0], ["Ca", "2d", 0, 0.5, 0.5], ["Pu", "4h", 0, 0.1673, 0.5], ["Te", "4i", 0.2256, 0, 0.7118], ["Te", "8j", 0.2449, 0.3275, 0.7163]]}}, "values": {"formation_energy_eV_per_atom": -1.048, "energy_above_hull_meV_per_atom": 18, "cohesive_energy_eV_per_atom": 3.69, "band_gap_eV": 0.0, "states_at_fermi_level_per_eV_per_atom": 0.35, "unenhanced_sommerfeld_coefficient_mJ_per_K2_per_mol_of_atoms": 0.82, "density_g_per_cm3": 7.55, "volume_Å3_per_atom": 34.93, "magnetic_order": "antiferromagnetic", "kind_of_order_is_decided_in_this_method": true, "net_moment_μB_per_formula_unit": 0.0, "formation_energy_with_spin_orbit_eV_per_atom": -1.013, "band_gap_with_spin_orbit_eV": 0.0, "states_at_fermi_level_with_spin_orbit_per_eV_per_atom": 0.37, "dimensions_of_bonding": 3, "is_polar": false, "nearest_neighbours_Å": {"Pu–Te": 3.09, "Ca–Te": 3.18, "Tl–Te": 3.4}, "neighbours": {"Tl1": "6 Te (2 at 3.40 and 4 at 3.45 Å) [TlTe₆ octahedron, angles 81 to 99°]", "Tl2": "6 Te (2 at 3.40 and 4 at 3.45 Å) [TlTe₆ octahedron, angles 80 to 101°]", "Ca": "6 Te (2 at 3.18 and 4 at 3.19 Å) [CaTe₆ octahedron]", "Pu": "6 Te (2 at 3.09, 2 at 3.10 and 2 at 3.11 Å) [PuTe₆ octahedron]", "Te1": "2 Pu at 3.09 Å, 1 Ca at 3.18 Å and 3 Tl (1 at 3.40 and 2 at 3.45 Å)", "Te2": "2 Pu at 3.10 and 3.11 Å, 1 Ca at 3.19 Å and 3 Tl (1 at 3.40 and 2 at 3.45 Å)"}, "lowest_mixture_of_other_formulas": [{"formula": "TlPuTe2", "space_group": "R-3m", "share_of_atoms": 0.444, "formation_energy_eV_per_atom": -1.043, "structure_is_from": "Alexandria"}, {"formula": "Tl5Te3", "space_group": "I4/mcm", "share_of_atoms": 0.222, "formation_energy_eV_per_atom": -0.338, "structure_is_from": "the Materials Project"}, {"formula": "CaTe", "space_group": "Fm-3m", "share_of_atoms": 0.167, "formation_energy_eV_per_atom": -1.927, "structure_is_from": "the Materials Project"}, {"formula": "PuTe2", "space_group": "P4/nmm", "share_of_atoms": 0.167, "formation_energy_eV_per_atom": -1.239, "structure_is_from": "the Materials Project"}], "energy_above_that_mixture_meV_per_atom": 18}, "notes_on_the_results": {"notes": ["The states at the Fermi level are averaged over about 0.1 eV. Its bands overlap so little that this average may be what gives it most of them, so they and the Sommerfeld coefficient are only rough.", "Through its 6 Te, each Tl shares edges with 6 Tl, 2 Ca and 4 Pu, and corners with 2 Ca and 4 Pu. Through its 6 Te, Ca shares edges with 6 Tl and 6 Pu, and corners with 6 Tl. Through its 6 Te, Pu shares edges with 6 Tl, 3 Ca and 3 Pu, and corners with 6 Tl.", "In its magnetic order, a distortion strains the crystal by up to 0.7%, which is averaged out in the structure that is given.", "Any gap is under 0.05 eV, as the valence and conduction bands touch or nearly do. They are at most 0.01 eV apart. DFT can miss strong correlation in the 5f bands of plutonium, so the real states at the Fermi level may be quite different."]}, "run_times": {"relaxation_and_ground_state": ["The learned potential PET-OMat, first guess at the structure, which DFT may not use (12 atoms): 10 s on 4 vCPUs (Intel Xeon).", "r²SCAN+rVV10 single point (12 atoms, 3×3×3 k-mesh, spin-polarised): 3.4 min on 4 vCPUs (Intel Xeon).", "r²SCAN+rVV10 single point, 16 runs (spin-polarised, light settings): from 48 s (12 atoms, 96 k-points) to 6.8 min (24 atoms, 64 k-points) on 16 vCPUs (Intel Xeon), summing to 46 min.", "r²SCAN+rVV10 relaxation, 4 runs (spin-polarised): from 8.5 min (12 atoms, 100 k-points, 7 steps) to 55 min (24 atoms, 60 k-points, 7 steps) on 16 vCPUs (Intel Xeon), summing to 1.8 h.", "r²SCAN+rVV10 relaxation, 2 runs (24 atoms, spin-polarised): 68 min (140 k-points, 2 steps) and 73 min (60 k-points, 6 steps) on 32 vCPUs (Intel Xeon).", "r²SCAN+rVV10 relaxation, with its SCF unconverged, 2 runs (24 atoms, spin-polarised): 23 min (60 k-points) and 52 min (140 k-points) on 16 vCPUs (Intel Xeon).", "r²SCAN+rVV10 single point with band energies (24 atoms, 140 k-points, bands at 198 k-points, spin-polarised): 32 min on 32 vCPUs (Intel Xeon).", "r²SCAN+rVV10 single point with density of states (24 atoms, 24 k-points, 192-point k-mesh for the density of states, spin-polarised): 22 min on 16 vCPUs (Intel Xeon).", "r²SCAN+rVV10+SOC single point with density of states (24 atoms, 24 k-points, 192-point k-mesh for the density of states): 1.7 h on 16 vCPUs (Intel Xeon).", "Together these used 186 vCPU-hours."]}}